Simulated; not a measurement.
{"formula": "La2AgAuSn2", "space_group": "P3m1", "property": "Mössbauer parameters", "of": {"nucleus": "119Sn"}, "method": {"name": "r²SCAN", "program": "dft", "known_error": "In our tests its isomer shifts missed 27 measured ones by 0.12 mm/s on average, and its splittings were typically a quarter off, and too large for tin(II)."}, "notes": ["The parameters are for atoms at rest. Velocities are for the γ ray of 23.87 keV. The splitting has the sign of eQVzz, for the excited level's tabulated quadrupole moment Q of −132 mb (Stone, IAEA, INDC(NDS)-0833, 2021). A site's number counts its element's sites in the structure's order.", "The isomer shift is against CaSnO₃ or SnO₂, from the density at the nucleus by a straight line that is fitted to the measured shifts of 27 sites. How well it ranks similar crystals hasn't been tested.", "Spin–orbit coupling is left out, which can move the gradients at and beside Au and Sn. In our tests it moved some heavy elements' by next to nothing, and Bi's in Bi₂Se₃ by over half."], "values": {"sites": {"Sn1": {"isomer_shift_mm_per_s": 1.84, "quadrupole_splitting_mm_per_s": 0.05, "Vzz_1e21_V_per_m2": -0.64, "asymmetry": 0, "Vzz_axis": "along c"}, "Sn2": {"isomer_shift_mm_per_s": 1.83, "quadrupole_splitting_mm_per_s": -0.55, "Vzz_1e21_V_per_m2": 6.66, "asymmetry": 0, "Vzz_axis": "along c"}}, "mean_isomer_shift_mm_per_s": 1.83}, "structure": {"cell": {"a": 4.791, "c": 8.016}, "sites": [["La", "1a", 0, 0, 0], ["La", "1a", 0, 0, 0.4965], ["Ag", "1b", "1/3", "2/3", 0.7061], ["Au", "1c", "2/3", "1/3", 0.2026], ["Sn", "1b", "1/3", "2/3", 0.2776], ["Sn", "1c", "2/3", "1/3", 0.7755]], "relaxed_in": "r²SCAN", "starting_structure": "a calculated one from the Open Quantum Materials Database"}, "ground_state": {"method": "r²SCAN", "program": "dft", "energy_above_hull_meV_per_atom": 1, "magnetic_order": "none"}, "notes_on_the_results": {"notes": ["By Löwdin's projections, Sn1's valence shell holds 1.43 s and 3.22 p electrons, of which the p orbital along the axis of Vzz holds 1.08 electrons, and the two across it 1.07 each on average; Sn2's valence shell holds 1.43 s and 3.32 p electrons, of which the p orbital along the axis of Vzz holds 1.07 electrons, and the two across it 1.13 each on average. These counts move charge from anions to cations, so they compare only between sites with like neighbours, and to about 0.03 electron. In our tests an imbalance of under 0.2 electron followed the gradient poorly. In a few test crystals an s electron was worth about +3.6 mm/s of shift, and a p electron −0.4."]}, "run_times": {"this_property": ["r²SCAN single point with electric field gradients (6 atoms, 2,890 k-points): 20 s on 16 vCPUs (AMD EPYC).", "r²SCAN single point with electric field gradients (6 atoms, 1,352 k-points): 41 s on 4 vCPUs (AMD EPYC).", "r²SCAN single point (6 atoms, 648 k-points): 35 s on 4 vCPUs (AMD EPYC).", "Together these used 10 vCPU-minutes."]}}